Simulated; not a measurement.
{"formula": "MnPtZn", "space_group": "P-62m", "property": "electric field gradients and quadrupole couplings", "method": {"name": "r²SCAN", "program": "our DFT code", "known_error": "In our tests on 74 crystals, none a known magnet or with a U, 83 quadrupole couplings lay typically 10% from the measured ones, but small ones can be far off, and in four salts with nearly degenerate d orbitals Fe's Mössbauer splittings were mostly 1.6 to 3 times too large."}, "notes": ["The gradients are for atoms at rest. Vzz is the tensor's principal value of largest size. A coupling is the size of eQVzz/h, for the isotope's tabulated quadrupole moment Q (Stone, IAEA, INDC(NDS)-0833, 2021). A site's number counts its element's sites in the structure's order. The gradients are calculated with harder PAW data than usual, which can change the gradients at elements other than Pt by about a tenth.", "Spin–orbit coupling is left out, which can move the gradients at and beside Pt. In our tests it moved some heavy elements' by next to nothing, and Bi's in Bi₂Se₃ by over half.", "The gradients are those of the magnetic state, whose order, uneven filling of the orbitals or slight distortion can give a site a gradient or an asymmetry that the structure's symmetry forbids. Where it makes a site's atoms differ, the largest is given. An NQR line leaves out the hyperfine field of that order, which would split it.", "The remaining notes are on the crystal's structure and ground state.", "r²SCAN can give a metal moments that are too large, or that the real one lacks, and can choose the wrong order.", "r²SCAN's large moments on Mn made several metals' volumes over 5% too large in our tests."], "caution": "Some of these results are doubtful; see the notes after them.", "structure": {"cell": {"a": 7.387, "c": 2.811}, "sites": [["Mn", "3f", 0.3747, 0, 0], ["Pt", "1a", 0, 0, 0], ["Pt", "2d", "1/3", "2/3", 0.5], ["Zn", "3g", 0.7047, 0, 0.5]], "relaxed_in": "r²SCAN", "starting_structure": "a calculated one from the Alexandria database"}, "values": {"sites": {"Mn": {"Vzz_1e21_V_per_m2": -2.45, "asymmetry": 0.16, "isotope": "55Mn", "quadrupole_coupling_size_MHz": 19.5, "highest_NQR_line_MHz": 5.82}, "Zn": {"Vzz_1e21_V_per_m2": 5.01, "asymmetry": 0.73, "isotope": "67Zn", "quadrupole_coupling_size_MHz": 14.8, "highest_NQR_line_MHz": 4.09}}}, "ground_state": {"method": "r²SCAN", "program": "our DFT code", "energy_above_hull_meV_per_atom": 29, "magnetic_order": "antiferromagnetic"}, "notes_on_the_results": {"notes": ["At Pt1, a coarser mesh of k-points changes the gradient by 6%.", "At Pt2, a coarser mesh of k-points changes the gradient by 11%.", "By Löwdin's projections, Pt1's d orbitals hold 9.29 electrons, and dxy + dx²−y² − (dxz + dyz)/2 − dz² is +0.07, with z along the axis of Vzz; Pt2's d orbitals hold 9.18 electrons, and dxy + dx²−y² − (dxz + dyz)/2 − dz² is +0.08, with z along the axis of Vzz. These counts move charge from anions to cations, so they compare only between sites with like neighbours, and to about 0.03 electron. A positive imbalance makes Vzz more positive, but uneven p orbitals, which aren't counted, often outweigh it.", "The gradient at Pt1 and Pt2 is what is left of large parts that cancel. In our repeats of gradients over 0.3 × 10²¹ V/m² that passed our other checks, our DFT code's and VASP's sizes differed by over a quarter at 3 of 36 sites of Pd and 12 of 55 of Pt.", "At Mn and Zn, a coarser mesh of k-points may change the gradient by up to a quarter, or by 0.04 × 10²¹ V/m² where it is small."]}, "run_times": {"this_property": ["Our DFT code, r²SCAN single point with electric field gradients, 2 runs (18 atoms, spin-polarised, 800 eV cutoff): 70 s (441 k-points) and 2.9 min (972 k-points) on 16 vCPUs (Intel Xeon).", "Our DFT code, r²SCAN single point (18 atoms, 441 k-points, spin-polarised): 99 s on 16 vCPUs (Intel Xeon).", "Together these used 91 vCPU-minutes."]}}